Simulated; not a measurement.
{"formula": "CrSiO3", "space_group": "C2/c", "property": "refractive index and optical absorption", "method": {"name": "r²SCAN+U by independent particles, moved to HSE06's gap, without excitons, local fields, phonons or spin–orbit coupling", "program": "dft", "known_error": "We have no test on magnets, and in our tests on 54 other crystals with direct gaps over 1.2 eV, it missed the refractive index measured below the gap by 3% on average."}, "notes": ["The onsets share the error of HSE06's gap. In our tests on 44 magnetic insulators of 3d metals, HSE06 missed the measured gap, mostly an edge of absorption, by 0.7 eV on average, and was usually too wide.", "Coordinates of k are in the reciprocal axes of the conventional cell.", "The remaining notes are on the crystal's structure and ground state.", "In our tests on oxides, the gap in r²SCAN with a U missed measured ones by 0.5 eV on average, and was about as often too wide as too narrow.", "r²SCAN+U can choose the wrong magnetic order, or give one to a crystal that really has none."], "caution": "Some of these results are doubtful; see the notes after them.", "structure": {"cell": {"a": 10.095, "b": 9.217, "c": 5.317, "beta": 111.39}, "sites": [["Cr", "4e", 0, 0.0999, 0.25], ["Cr", "4e", 0, 0.7347, 0.25], ["Si", "8f", 0.2073, 0.4114, 0.2266], ["O", "8f", 0.1202, 0.0955, 0.6495], ["O", "8f", 0.1281, 0.2583, 0.1413], ["O", "8f", 0.1523, 0.4959, 0.4418]], "relaxed_in": "r²SCAN+U (U = 1 eV on Cr)", "starting_structure": "a calculated one from the Open Quantum Materials Database"}, "values": {"refractive_index_at_long_wavelengths": 1.74, "electronic_permittivity": 3.01, "refractive_index_at_589_nm": 1.76, "refractive_index_at_589_nm_by_polarisation": {"at 16° from a": 1.74, "along b": 1.75, "at 38° from c": 1.79}, "birefringence_at_long_wavelengths": 0.054, "birefringence_at_589_nm": 0.054, "abbe_number": null, "onset_of_direct_absorption_at_1_per_μm_eV": 2.73, "onset_above_band_gap_eV": 0.24, "onset_of_direct_absorption_at_10_per_μm_eV": 6.81, "direct_absorption_at_589_nm_per_μm": 0, "efficiency_of_an_ideal_solar_cell_0.5_μm_thick_by_direct_absorption_percent": 3.4}, "ground_state": {"method": "r²SCAN+U", "program": "dft", "energy_above_hull_meV_per_atom": 110, "magnetic_order": "antiferromagnetic"}, "notes_on_the_results": {"notes": ["Every transition is moved up by 1.54 eV, which makes the least direct gap 2.68 eV, as in HSE06. The band gap in HSE06 is 2.49 eV, and without phonons nothing is absorbed between the two.", "The transition across r²SCAN+U's least direct gap, at the zone-boundary point k = (0, 0, 0.5), is forbidden or nearly so: its Kane energy 2|p|²/m is under 0.01 eV. No transition at that point up to 3.0 eV higher has a mean Kane energy of 1 eV.", "Some polarisation reaches 1 per μm at 2.71 eV, and each has done so by 3.48 eV. But they don't all reach it at once until 4.39 eV.", "Up to 10 eV, the mean ε₂, smoothed by 0.1 eV, has peaks of 0.19 at 3.8 eV, 0.20 at 4.5 eV, 0.39 at 5.2 eV and 1.6 at 7.5 eV.", "The mean index rises by 0.0292 from 656 to 486 nm, for an Abbe number of 26.1, which doesn't count, since the crystal absorbs at or near those wavelengths.", "Sunlight (AM1.5G) offers 6.3 mA/cm² above the band gap of 2.49 eV, of which a film 500 nm thick on a mirror, with no reflection at its front, absorbs 1.7 by direct transitions. With only the radiative loss of a perfect absorber with that gap, a film's efficiency would be 3.4%. That is as uncertain as the absorption near the edge.", "The shift exceeds the gap that it corrects, so the strength of the absorption near the edge is uncertain. Where that absorption is strong, the index is uncertain too, even at long wavelengths. In a magnet one shift for all transitions is crude, and those within an ion's own shell, which colour many such crystals, are missing.", "The remaining notes are on the crystal's structure and ground state.", "The lowest calculated mixture of competing phases rests on the fitted energy of Cr, with which that metal's compounds are usually off by 0.1 eV for each of its atoms, and seldom by over 0.3. Alloys and other metal-rich compounds of Cr are left out in r²SCAN+U, and one of them might lower the mixture."]}, "run_times": {"this_property": ["HSE06 single point with band energies (20 atoms, 36 k-points, bands at 4 k-points, spin-polarised): 60 s on 16 vCPUs (AMD EPYC).", "r²SCAN+U single point with independent-particle optics (20 atoms, 168 k-points, 84-point k-mesh for the optics, 146 bands, k·p interpolation between the k-points, spin-polarised): 69 s on 16 vCPUs (AMD EPYC).", "r²SCAN+U single point with independent-particle optics (20 atoms, 168 k-points, 1 k-point for the optics, 46 empty bands, spin-polarised): 57 s on 16 vCPUs (AMD EPYC).", "Together these used 50 vCPU-minutes."]}}